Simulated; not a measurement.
{"formula": "Sr3Y2O6", "space_group": "I4/mmm", "property": "phonon spectrum", "method": {"name": "harmonic phonons by finite displacements in r²SCAN", "program": "Our DFT code for the forces and phonopy 4.13 for the interpolation, with our own scripts for the force constants and sums", "known_error": "In our tests of r²SCAN, 11 of 136 crystals with a measured structure had an imaginary mode, and in 7 crystals whose lowest mode was at 20i to 73i cm⁻¹, VASP's lay within 9 cm⁻¹ of it."}, "notes": ["The force constants are from frozen waves at 4 distinct wavevectors, on a superlattice that is at least 8 Å across.", "The LO–TO splitting is from Born charges and ε∞ found by perturbation theory in our DFT code with r²SCAN.", "The optical frequencies at Γ are without the shift of the longitudinal modes.", "The zone's boundary is listed only where a wave doubles the cell.", "The dispersion's lines are in the reciprocal axes of the conventional cell, and run from Γ up to the wave that doubles the primitive cell. A point with * is interpolated, which is least sure for the lowest branches, and can make a real mode imaginary. At ζ = 0 the longitudinal modes have their shift for that direction. On a superlattice under 10 Å across, a low mode with * can be off by half or more, as one was in our test of HfVGe.", "A negative frequency is an imaginary one.", "Wavevectors q are in the reciprocal axes of the conventional cell.", "The remaining notes are on the crystal's structure and ground state.", "The gap in r²SCAN is typically 20 to 30% too narrow, by our tests."], "caution": "Some of these results are doubtful; see the notes after them.", "structure": {"cell": {"a": 4.294, "c": 20.371}, "sites": [["Sr", "2a", 0, 0, 0], ["Sr", "4e", 0, 0, 0.1824], ["Y", "4e", 0, 0, 0.4001], ["O", "4e", 0, 0, 0.2966], ["O", "8g", 0, 0.5, 0.0794]], "relaxed_in": "r²SCAN", "starting_structure": "a calculated one from the Open Quantum Materials Database"}, "values": {"has_imaginary_modes": true, "most_imaginary_frequency_cm-1": -149, "most_imaginary_at": "q = (1/2, 1/2, 0)", "highest_frequency_cm-1": 714, "optical_frequencies_at_gamma_cm-1": [-94, -94, -60, -60, 86, 86, 106, 109, 109, 121, 144, 149, 149, 169, 183, 183, 195, 230, 233, 233, 238, 238, 306, 381, 524, 524, 531, 531, 622, 623], "highest_longitudinal_frequency_at_gamma_cm-1": 700, "frequencies_at_zone_boundary_cm-1": {"q = (1/2, 1/2, 0)": [-149, -133, -95, -83, -79, -44, -31, 63, 72, 99, 115, 122, 122, 128, 149, 190, 204, 216, 251, 256, 283, 287, 297, 316, 318, 361, 404, 526, 531, 562, 563, 705, 714], "q = (1/2, 0, 1/2)": [-119, -44, 48, 50, 67, 78, 94, 98, 102, 117, 123, 124, 155, 170, 172, 175, 177, 219, 237, 244, 246, 253, 257, 293, 302, 333, 392, 517, 524, 566, 567, 664, 680], "q = (0, 0, 1)": [-94, -94, -60, -60, 42, 42, 50, 50, 82, 94, 104, 137, 137, 138, 138, 157, 181, 181, 199, 210, 230, 235, 235, 237, 237, 385, 387, 524, 524, 531, 531, 623, 700]}, "dispersion_cm-1": {"(ζ, 0, 0)": {"ζ = 0": [-94, -60, -60, 0, 0, 0, 40, 86, 86, 106, 109, 110, 121, 144, 149, 169, 170, 183, 183, 195, 230, 233, 238, 238, 306, 329, 381, 524, 524, 531, 622, 623, 647], "ζ = 1/2*": [-119, -43, 49, 50, 65, 82, 94, 98, 101, 117, 119, 128, 152, 162, 170, 175, 192, 217, 236, 238, 246, 257, 258, 293, 303, 332, 392, 517, 524, 566, 567, 664, 680], "ζ = 7/12*": [-121, -39, 36, 55, 62, 75, 83, 107, 110, 118, 120, 126, 157, 164, 165, 178, 187, 215, 220, 237, 245, 255, 267, 280, 312, 333, 386, 518, 524, 561, 572, 657, 684], "ζ = 1": [-94, -94, -60, -60, 42, 42, 50, 50, 82, 94, 104, 137, 137, 138, 138, 157, 181, 181, 199, 210, 230, 235, 235, 237, 237, 385, 387, 524, 524, 531, 531, 623, 700]}, "(ζ, ζ, 0)": {"ζ = 0": [-94, -60, -60, 0, 0, 0, 40, 86, 86, 106, 109, 110, 121, 144, 149, 169, 170, 183, 183, 195, 230, 233, 238, 238, 306, 329, 381, 524, 524, 531, 622, 623, 647], "ζ = 1/4*": [-101, -72, -67, -23, 54, 61, 66, 71, 81, 111, 121, 137, 139, 148, 165, 180, 194, 212, 224, 234, 237, 258, 259, 279, 328, 330, 388, 527, 527, 555, 582, 657, 682], "ζ = 1/2": [-149, -133, -95, -83, -79, -44, -31, 63, 72, 99, 115, 122, 122, 128, 149, 190, 204, 216, 251, 256, 283, 287, 297, 316, 318, 361, 404, 526, 531, 562, 563, 705, 714]}, "(0, 0, ζ)": {"ζ = 0": [-94, -94, -60, -60, 0, 0, 0, 86, 86, 106, 109, 109, 144, 149, 149, 156, 183, 183, 195, 200, 230, 233, 233, 238, 238, 381, 392, 524, 524, 531, 531, 623, 700], "ζ = 1/2*": [-94, -94, -60, -60, 22, 22, 45, 70, 70, 105, 122, 122, 124, 146, 146, 159, 182, 182, 196, 206, 230, 234, 234, 238, 238, 382, 390, 524, 524, 531, 531, 623, 700], "ζ = 1": [-94, -94, -60, -60, 42, 42, 50, 50, 82, 94, 104, 137, 137, 138, 138, 157, 181, 181, 199, 210, 230, 235, 235, 237, 237, 385, 387, 524, 524, 531, 531, 623, 700]}}, "density_of_states": {"bin_width_cm-1": 40, "percent_of_modes": [3, 8, 9, 11, 11, 7, 10, 5, 3, 3, 0, 0, 1, 7, 4, 1, 2, 3], "percent_imaginary": 11.9}, "mean_frequency_cm-1": null, "zero_point_energy_meV_per_atom": null, "vibrational_entropy_J_per_K_mol_atoms": null, "isochoric_heat_capacity_J_per_K_mol_atoms": null}, "ground_state": {"method": "r²SCAN", "program": "our DFT code", "energy_above_hull_meV_per_atom": 179, "magnetic_order": "none"}, "notes_on_the_results": {"notes": ["There are imaginary modes at 4 of the 4 wavevectors that were calculated. The lowest calculated mode is 149i cm⁻¹ at q = (1/2, 1/2, 0). It has 86% of its kinetic energy on O and 12% on Sr. O moves furthest. So the crystal would distort at 0 K, unless zero-point motion prevents it. Heat can make such a structure stable, which harmonic phonons can't show.", "The sums over the modes don't count as values, since they need every mode to be real. With every imaginary mode, which is 11.9% of all, taken as a real one of the same size, the sums over the zone give a mean frequency of 245 cm⁻¹, a zero-point energy of 45.5 meV per atom, and at 298 K an entropy of 30.8 and a heat capacity of 21.5 J/(K·mol of atoms). The lowest gap in the spectrum runs from 404 to 517 cm⁻¹."]}, "run_times": {"this_property": ["Our DFT code, r²SCAN single point (11 atoms, 200 k-points): 13 s on 4 vCPUs (AMD EPYC).", "Our DFT code, r²SCAN single point, 33 runs: from 10 s (11 atoms, 200 k-points) to 23 s (22 atoms, 100 k-points) on 16 vCPUs (AMD EPYC), summing to 8.9 min.", "Our DFT code, r²SCAN DFPT permittivity and Born charges with their ground state (11 atoms, 64 k-points, further k-points of its own for the field's response): 6 s on 16 vCPUs (AMD EPYC).", "phonopy, phonon spectrum and thermal properties from given force constants (11 atoms): 3 s on 4 vCPUs (AMD EPYC).", "phonopy, phonon density of states from given force constants (11 atoms): 2 s on 4 vCPUs (AMD EPYC).", "phonopy, phonon dispersion from given force constants (11 atoms): 1 s on 4 vCPUs (AMD EPYC).", "Together these used 2.4 vCPU-hours."]}}